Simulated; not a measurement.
{"formula": "Ag4Au4In3", "space_group": "Immm", "property": "relaxed structure and formation energy", "method": {"name": "r²SCAN", "program": "dft", "known_error": "On alloys and other crystals with few anions or none in our tests, it missed measured formation enthalpies by 0.05 eV per atom and volumes by 1.5% on average. Its competing phases and elements may have used any of our builds. Put on one zero, their energies agreed within 0.13 meV per atom in nine of ten, but about one magnetic run in fifty ended in another state."}, "notes": ["The values with spin–orbit coupling rest on a further run, with no atom moved. All the others leave it out.", "The hull is built from a list of measured and predicted phases of these elements, in the same method. Most of those were relaxed by a learned potential and then loosely by DFT, which in a few left the potential's cell as it was.", "In our tests the cohesive energies of 22 transition metals missed by 0.4 eV per atom on average, and a compound carries its elements' errors in proportion.", "The states at the Fermi level are averaged over about 0.1 eV.", "A label such as Ag1 counts that element's sites, in the structure's order.", "The formation energy is relative to fcc Ag, fcc Au and tetragonal In.", "Our list of phases has no other structure of this formula, so none was compared."], "values": {"formation_energy_eV_per_atom": -0.107, "energy_above_hull_meV_per_atom": 69, "cohesive_energy_eV_per_atom": 3.05, "band_gap_eV": 0.0, "states_at_fermi_level_per_eV_per_atom": 0.3, "unenhanced_sommerfeld_coefficient_mJ_per_K2_per_mol_of_atoms": 0.7, "density_g_per_cm3": 12.52, "volume_Å3_per_atom": 18.86, "magnetic_order": "none", "formation_energy_with_spin_orbit_eV_per_atom": -0.105, "band_gap_with_spin_orbit_eV": 0.0, "states_at_fermi_level_with_spin_orbit_per_eV_per_atom": 0.3, "dimensions_of_bonding": 3, "is_polar": false, "nearest_neighbours_Å": {"Ag–Au": 2.87, "Ag–In": 2.9, "Au–In": 2.91}, "neighbours": {"Ag1": "5 In (1 at 2.90 and 4 at 2.97 Å) and 5 Au (4 at 2.90 and 1 at 2.95 Å)", "Ag2": "5 Au (1 at 2.87 and 4 at 2.96 Å), 4 Ag at 2.89 Å and 1 In at 2.92 Å", "Au1": "6 Ag (1 at 2.87, 1 at 2.95 and 4 at 2.96 Å) and 4 In at 2.91 Å", "Au2": "4 Ag at 2.90 Å, 5 In (1 at 2.93 and 4 at 2.95 Å) and 1 Au at 2.99 Å", "In1": "2 Ag at 2.90 Å, 8 Au at 2.95 Å and 2 In at 3.48 Å", "In2": "5 Au (4 at 2.91 and 1 at 2.93 Å) and 5 Ag (1 at 2.92 and 4 at 2.97 Å)"}, "lowest_mixture_of_other_formulas": [{"formula": "Ag3Au", "space_group": "Pm-3m", "share_of_atoms": 0.485, "formation_energy_eV_per_atom": -0.059, "structure_is_from": "the Materials Project"}, {"formula": "AuIn", "space_group": "Cmcm", "share_of_atoms": 0.424, "formation_energy_eV_per_atom": -0.28, "structure_is_from": "our own calculations"}, {"formula": "AuIn2", "space_group": "Fm-3m", "share_of_atoms": 0.091, "formation_energy_eV_per_atom": -0.312, "structure_is_from": "the Materials Project"}], "energy_above_that_mixture_meV_per_atom": 69}, "structure": {"cell": {"a": 3.485, "b": 3.706, "c": 32.132}, "sites": [["Ag", "4i", 0, 0, 0.0901], ["Ag", "4i", 0, 0, 0.2713], ["Au", "4i", 0, 0, 0.1819], ["Au", "4i", 0, 0, 0.4535], ["In", "2a", 0, 0, 0], ["In", "4i", 0, 0, 0.3622]], "relaxed_in": "r²SCAN", "before_relaxation": {"source": "a calculated one from the Alexandria database", "space_group": "C2/m", "cell": {"a": 32.873, "b": 3.365, "c": 3.889, "beta": 96.38}, "sites": [["Ag", "4i", 0.0904, 0, 0.0894], ["Ag", "4i", 0.2713, 0, 0.2707], ["Au", "4i", 0.1824, 0, 0.1835], ["Au", "4i", 0.4533, 0, 0.4528], ["In", "2a", 0, 0, 0], ["In", "4i", 0.3618, 0, 0.3622]]}}, "notes_on_the_results": {"notes": ["DFT reaches this structure both by itself and after a learned potential has taken the relaxation's first steps. No distortion of lower symmetry was looked for, except any that an order of spins or orbitals brings, so the crystal may be unstable against one.", "The crystal's relaxation began in space group C2/m with 11 atoms in the primitive cell, and ended within 0.03 Å of the higher symmetry of space group Immm.", "No lower state came from starting with parallel spins."]}, "run_times": {"relaxation_and_ground_state": ["The learned potential PET-MAD, first guess at the structure, which DFT may not use (11 atoms): 11 s on 4 vCPUs (AMD EPYC).", "r²SCAN single point, 5 runs (11 atoms): from 22 s (192 k-points, light settings) to 39 s (192 k-points, spin-polarised, light settings) on 4 vCPUs (Intel Xeon), summing to 2.5 min.", "r²SCAN relaxation, 4 runs (11 atoms): from 9 s (81 k-points, 2 steps) to 38 s (192 k-points, 14 steps) on 16 vCPUs (Intel Xeon), summing to 88 s.", "r²SCAN single point with band energies (11 atoms, 240 k-points, bands at 210 k-points): 15 s on 16 vCPUs (Intel Xeon).", "r²SCAN single point with density of states (11 atoms, 144 k-points, 1,152-point k-mesh for the density of states): 12 s on 16 vCPUs (AMD EPYC).", "r²SCAN+SOC single point with density of states (11 atoms, 144 k-points, 1,152-point k-mesh for the density of states): 31 s on 16 vCPUs (AMD EPYC).", "Together these used 50 vCPU-minutes."]}}